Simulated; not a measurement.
{"formula": "CdF2", "space_group": "Fm-3m", "property": "the elastic constants, and the bulk, shear and Young's moduli, in HSE06", "method": {"name": "small strains in HSE06, starting from the crystal as relaxed in HSE06", "program": "dft", "run_in": "HSE06", "as_run": ["The DFT code strained the relaxed crystal in HSE06. Its stresses are corrected for a coarse k-mesh by runs of r²SCAN."], "in_general": "The crystal is relaxed in HSE06, with D3 dispersion if its ground state is in HSE06+D3 or has layers, chains or molecules, and strained slightly along each independent direction, in its magnetic order. Each cell's atoms are relaxed on a coarse k-mesh, and r²SCAN's change of stress on a fine one corrects for that, except in magnetic, correlated or nearly gapless insulators. The moduli are Hill's means at 0 K. The DFT code relaxes the crystal and each strained cell's atoms, and gives the stresses. Our own scripts combine them and fit the constants."}, "notes": ["The DFT code strained the relaxed crystal in HSE06. Its stresses are corrected for a coarse k-mesh by runs of r²SCAN."], "structure": {"cell": {"a": 5.418}, "sites": [["Cd", "4a", 0, 0, 0], ["F", "8c", 0.25, 0.25, 0.25]], "relaxed_in": "HSE06", "starting_structure": "a measured one from the Crystallography Open Database"}, "values": {"bulk_modulus_in_HSE06_in_GPa": 104, "shear_modulus_in_HSE06_in_GPa": 31, "Young's_modulus_in_HSE06_in_GPa": 84}, "notes_on_the_results": {"notes": ["Elastic constants in GPa (atoms relaxed under strains of about 1%): C₁₁ = 182, C₁₂ = 64.7, C₄₄ = 19.6.", "A polycrystal, by Hill's mean: bulk modulus 104 GPa, shear modulus 30.9 GPa, Young's modulus 84.3 GPa, Poisson's ratio 0.36.", "Held at the hybrid's lattice and not its own, and with its atoms relaxed, r²SCAN gives a bulk modulus of 105 GPa and a shear modulus of 32.7 GPa."]}, "run_times": {"this_calculation": ["r²SCAN relaxation in a fixed cell for the elastic constants, 3 runs (3 atoms, 432 k-points): from 2 s (1 step) to 16 s (3 steps) on 4 vCPUs (Intel Xeon), summing to 23 s.", "HSE06 relaxation in a fixed cell for the elastic constants, 2 runs (3 atoms, 4×4×4 k-mesh, 2 steps): 7 to 11 s each on 16 vCPUs (Intel Xeon).", "r²SCAN single point for the elastic constants, 4 runs (3 atoms): from 1 s (4×4×4 k-mesh) to 8 s (432 k-points) on 4 vCPUs (Intel Xeon), summing to 18 s.", "Together these used 7.5 vCPU-minutes."]}}